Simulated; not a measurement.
{"formula": "ScCrC2", "space_group": "P6_3/mmc", "property": "electric field gradients and quadrupole couplings", "method": {"name": "r²SCAN", "program": "dft", "known_error": "In our tests on 74 crystals, none a known magnet or with a U, 83 quadrupole couplings lay typically 10% from the measured ones, but small ones can be far off, and in four salts with nearly degenerate d orbitals Fe's Mössbauer splittings were mostly 1.6 to 3 times too large."}, "notes": ["The gradients are for atoms at rest. Vzz is the tensor's principal value of largest size. A coupling is the size of eQVzz/h, for the isotope's tabulated quadrupole moment Q (Stone, IAEA, INDC(NDS)-0833, 2021).", "The gradients are those of the magnetic state, whose order, uneven filling of the orbitals or slight distortion can give a site a gradient or an asymmetry that the structure's symmetry forbids. Where it makes a site's atoms differ, the largest is given. An NQR line leaves out the hyperfine field of that order, which would split it.", "The remaining notes are on the crystal's structure and ground state.", "r²SCAN puts the magnetic metals Cr, Fe and Co too low in energy beside many of their compounds, so one that has been made can seem unstable, most of all where that element is among its competing phases.", "r²SCAN can give a metal moments that are too large, or that the real one lacks, and can choose the wrong order."], "caution": "Some of these results are doubtful; see the notes after them.", "structure": {"cell": {"a": 3.266, "c": 9.005}, "sites": [["Sc", "2a", 0, 0, 0], ["Cr", "2c", "1/3", "2/3", 0.25], ["C", "4f", "1/3", "2/3", 0.6652]], "relaxed_in": "r²SCAN", "starting_structure": "a calculated one from the Materials Project"}, "values": {"sites": {"Sc": {"Vzz_1e21_V_per_m2": -0.5, "asymmetry": 0.06, "Vzz_axis": "along c", "isotope": "45Sc", "quadrupole_coupling_size_MHz": 2.64, "highest_NQR_line_MHz": 0.566}, "Cr": {"Vzz_1e21_V_per_m2": -5.6, "asymmetry": 0.23, "isotope": "53Cr", "quadrupole_coupling_size_MHz": 20.3, "highest_NQR_line_MHz": 10.2}, "C": {"Vzz_1e21_V_per_m2": 0.8, "asymmetry": 0.07}}}, "ground_state": {"method": "r²SCAN", "program": "dft", "energy_above_hull_meV_per_atom": 1, "magnetic_order": "antiferromagnetic"}, "notes_on_the_results": {"notes": ["At Cr and C, a coarser mesh of k-points may change the gradient by up to a quarter, or by 0.04 × 10²¹ V/m² where it is small."]}, "run_times": {"this_property": ["r²SCAN single point with electric field gradients, 2 runs (16 atoms, spin-polarised): 37 s (528 k-points) and 83 s (1,120 k-points) on 16 vCPUs (AMD EPYC)."]}}